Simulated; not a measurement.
{"series": "B at the interfaces of Ru (hcp)", "what_changes": "the other material or the faces that meet", "about": "These values are gathered from the members' own records, and the series may have further members that aren't given here. A pair of members is compared in the methods that have both. The methods disagree on it if two put it in opposite orders, each by more than any stated margin, and it's otherwise too close to tell if one is within that margin. Signs are counted likewise. A percentage is null where the mean size is within the margin. Agreement between methods doesn't show that they're right.", "quantities": [{"quantity": "segregation energy, in eV: the guest's lowest form at the interface less its lowest in the bulk, so negative where it's bound", "methods_and_checks": [{"for": ["coincidence interface of Ru(0001) with two sheets of graphene"], "about": "r²SCAN+rVV10 relaxations, from a learned potential's search, with the other methods as single points on those structures, scaled to their own lattices. They're at 0 K, with one guest in a small periodic cell. In our tests on 6 cases at interfaces, twice the area moved the lowest segregation energy by 0.04 eV on average (8% of the mean size, and at most 0.11 eV), and the change in the work of separation by 0.07 eV on average (8% of the mean size, and at most 0.18 eV). Harder searches on other potentials found a form over 0.05 eV lower, in the bulk or at the interface, in none of 20 random cases, and on the faces in 4 of 20. None of those tests had a compound wire or SiO2. Too few measurements could be compared to pass or fail our segregation energies at interfaces. Against the only one, a loosely measured enthalpy at Al's interface with Al₂O₃, r²SCAN bound the guest too weakly, by 57% of the measured size."}, {"for": ["coincidence interface of Ru(0001) with Al-terminated α-Al2O3(0001)", "coincidence interface of Ru(0001) with TiN(001)", "coincidence interface of Ru(0001) with N-terminated TiN(111)", "coincidence interface of Ru(0001) with β-Si3N4(0001)", "coincidence interface of Ru(0001) with N-terminated WC-type TaN(0001)", "coincidence interface of Ru(0001) with N-terminated wurtzite AlN(000-1)", "coincidence interface of Ru(0001) with Si-terminated 3C-SiC(111)", "coincidence interface of Ru(0001) with O-terminated α-quartz SiO2(0001)", "coincidence interface of Ru(0001) with Ti(0001)", "coincidence interface of Ru(0001) with Ti-terminated TiN(111)", "coincidence interface of Ru(0001) with bcc Ta(110)", "coincidence interface of Ru(0001) with Ta-terminated WC-type TaN(0001)"], "about": "r²SCAN relaxations, from a learned potential's search, with the other methods as single points on those structures, scaled to their own lattices. They're at 0 K, with one guest in a small periodic cell. In our tests on 6 cases at interfaces, twice the area moved the lowest segregation energy by 0.04 eV on average (8% of the mean size, and at most 0.11 eV), and the change in the work of separation by 0.07 eV on average (8% of the mean size, and at most 0.18 eV). Harder searches on other potentials found a form over 0.05 eV lower, in the bulk or at the interface, in none of 20 random cases, and on the faces in 4 of 20. None of those tests had a compound wire or SiO2. Too few measurements could be compared to pass or fail our segregation energies at interfaces. Against the only one, a loosely measured enthalpy at Al's interface with Al₂O₃, r²SCAN bound the guest too weakly, by 57% of the measured size."}, {"for": ["coincidence interface of Ru(0001) with hcp Co(0001)"], "about": "In our tests on 6 cases at interfaces, twice the area moved the lowest segregation energy by 0.04 eV on average (8% of the mean size, and at most 0.11 eV), and the change in the work of separation by 0.07 eV on average (8% of the mean size, and at most 0.18 eV). Harder searches on other potentials found a form over 0.05 eV lower, in the bulk or at the interface, in none of 20 random cases, and on the faces in 4 of 20. None of those tests had a compound wire or SiO2. Too few measurements could be compared to pass or fail our segregation energies at interfaces. Against the only one, a loosely measured enthalpy at Al's interface with Al₂O₃, r²SCAN bound the guest too weakly, by 57% of the measured size."}], "members": [{"member": "coincidence interface of Ru(0001) with two sheets of graphene", "note": "In RPBE+D4, at the interface, the program questioned a state or an energy (dispersion_reference_change).", "r²SCAN+rVV10": -0.75, "RPBE+D4": -0.34}, {"member": "coincidence interface of Ru(0001) with Al-terminated α-Al2O3(0001)", "note": "Some forms at the interface were set aside, since their host stayed below the clean cell's energy without the guest. So that cell isn't its own lowest form."}, {"member": "coincidence interface of Ru(0001) with TiN(001)", "r²SCAN": -1.57, "PBEsol": -1.59, "RPBE": -1.49}, {"member": "coincidence interface of Ru(0001) with N-terminated TiN(111)", "r²SCAN": -0.7, "PBEsol": -1.14, "RPBE": -0.72}, {"member": "coincidence interface of Ru(0001) with β-Si3N4(0001)", "r²SCAN": -1.84, "PBEsol": -1.79, "RPBE": -1.67}, {"member": "coincidence interface of Ru(0001) with N-terminated WC-type TaN(0001)", "r²SCAN": -0.76, "RPBE": -0.62}, {"member": "coincidence interface of Ru(0001) with N-terminated wurtzite AlN(000-1)", "PBEsol": -0.72, "RPBE": -0.68}, {"member": "coincidence interface of Ru(0001) with Si-terminated 3C-SiC(111)", "r²SCAN": -1.45, "PBEsol": -1.55, "RPBE": -1.3}, {"member": "coincidence interface of Ru(0001) with hcp Co(0001)"}, {"member": "coincidence interface of Ru(0001) with O-terminated α-quartz SiO2(0001)", "note": "A form that counts at the interface moves three or more of the host's atoms by over 0.6 Å in this narrow cell, so its energy may depend on the coverage. ", "r²SCAN": -3.62, "PBEsol": -3.27, "RPBE": -3.1}, {"member": "coincidence interface of Ru(0001) with Ti(0001)", "r²SCAN": -1.6, "PBEsol": -1.71, "RPBE": -1.41}, {"member": "coincidence interface of Ru(0001) with Ti-terminated TiN(111)", "r²SCAN": -1.11, "PBEsol": -1.15, "RPBE": -1.01}, {"member": "coincidence interface of Ru(0001) with bcc Ta(110)", "r²SCAN": -1.15, "PBEsol": -1.2, "RPBE": -1.04}, {"member": "coincidence interface of Ru(0001) with Ta-terminated WC-type TaN(0001)", "r²SCAN": -1.73, "PBEsol": -1.73, "RPBE": -1.59}]}, {"quantity": "change in the ideal work of separation, in eV for each guest, when the interface is parted into two free faces, with the guest on the face of the wire", "methods_and_checks": [{"for": ["coincidence interface of Ru(0001) with Al-terminated α-Al2O3(0001)", "coincidence interface of Ru(0001) with TiN(001)", "coincidence interface of Ru(0001) with N-terminated TiN(111)", "coincidence interface of Ru(0001) with β-Si3N4(0001)", "coincidence interface of Ru(0001) with N-terminated WC-type TaN(0001)", "coincidence interface of Ru(0001) with N-terminated wurtzite AlN(000-1)", "coincidence interface of Ru(0001) with Si-terminated 3C-SiC(111)", "coincidence interface of Ru(0001) with O-terminated α-quartz SiO2(0001)", "coincidence interface of Ru(0001) with Ti(0001)", "coincidence interface of Ru(0001) with Ti-terminated TiN(111)", "coincidence interface of Ru(0001) with bcc Ta(110)", "coincidence interface of Ru(0001) with Ta-terminated WC-type TaN(0001)"], "about": "r²SCAN relaxations, from a learned potential's search, with the other methods as single points on those structures, scaled to their own lattices. They're at 0 K, with one guest in a small periodic cell. In our tests on 6 cases at interfaces, twice the area moved the lowest segregation energy by 0.04 eV on average (8% of the mean size, and at most 0.11 eV), and the change in the work of separation by 0.07 eV on average (8% of the mean size, and at most 0.18 eV). Harder searches on other potentials found a form over 0.05 eV lower, in the bulk or at the interface, in none of 20 random cases, and on the faces in 4 of 20. None of those tests had a compound wire or SiO2. This sort missed its lab check, of the sign of a guest's effect on adhesion. With the guest in the lowest form that counted on either face, r²SCAN (in some cases r²SCAN+rVV10) had the right sign in 12 of 13 cases where it lowers a measured adhesion, and in 6 of 11 where it raises one (3 of 11 before we found values on oxides' faces unsound, and stopped counting them). With the guest kept on the wire's face those were 9 of 13 and 9 of 11. Most of the measurements are loose, and a bare face can be far more reactive than a real one."}, {"for": ["coincidence interface of Ru(0001) with hcp Co(0001)"], "about": "In our tests on 6 cases at interfaces, twice the area moved the lowest segregation energy by 0.04 eV on average (8% of the mean size, and at most 0.11 eV), and the change in the work of separation by 0.07 eV on average (8% of the mean size, and at most 0.18 eV). Harder searches on other potentials found a form over 0.05 eV lower, in the bulk or at the interface, in none of 20 random cases, and on the faces in 4 of 20. None of those tests had a compound wire or SiO2. This sort missed its lab check, of the sign of a guest's effect on adhesion. With the guest in the lowest form that counted on either face, r²SCAN (in some cases r²SCAN+rVV10) had the right sign in 12 of 13 cases where it lowers a measured adhesion, and in 6 of 11 where it raises one (3 of 11 before we found values on oxides' faces unsound, and stopped counting them). With the guest kept on the wire's face those were 9 of 13 and 9 of 11. Most of the measurements are loose, and a bare face can be far more reactive than a real one."}]}, {"quantity": "change in the ideal work of separation, in eV for each guest, when the interface is parted into two free faces, with the guest on the face of the other material", "methods_and_checks": [{"for": ["coincidence interface of Ru(0001) with TiN(001)", "coincidence interface of Ru(0001) with N-terminated TiN(111)", "coincidence interface of Ru(0001) with β-Si3N4(0001)", "coincidence interface of Ru(0001) with N-terminated WC-type TaN(0001)", "coincidence interface of Ru(0001) with N-terminated wurtzite AlN(000-1)", "coincidence interface of Ru(0001) with Si-terminated 3C-SiC(111)", "coincidence interface of Ru(0001) with Ti(0001)", "coincidence interface of Ru(0001) with Ti-terminated TiN(111)", "coincidence interface of Ru(0001) with bcc Ta(110)", "coincidence interface of Ru(0001) with Ta-terminated WC-type TaN(0001)"], "about": "r²SCAN relaxations, from a learned potential's search, with the other methods as single points on those structures, scaled to their own lattices. They're at 0 K, with one guest in a small periodic cell. In our tests on 6 cases at interfaces, twice the area moved the lowest segregation energy by 0.04 eV on average (8% of the mean size, and at most 0.11 eV), and the change in the work of separation by 0.07 eV on average (8% of the mean size, and at most 0.18 eV). Harder searches on other potentials found a form over 0.05 eV lower, in the bulk or at the interface, in none of 20 random cases, and on the faces in 4 of 20. None of those tests had a compound wire or SiO2. This sort missed its lab check, of the sign of a guest's effect on adhesion. With the guest in the lowest form that counted on either face, r²SCAN (in some cases r²SCAN+rVV10) had the right sign in 12 of 13 cases where it lowers a measured adhesion, and in 6 of 11 where it raises one (3 of 11 before we found values on oxides' faces unsound, and stopped counting them). With the guest kept on the wire's face those were 9 of 13 and 9 of 11. Most of the measurements are loose, and a bare face can be far more reactive than a real one."}, {"for": ["coincidence interface of Ru(0001) with hcp Co(0001)"], "about": "In our tests on 6 cases at interfaces, twice the area moved the lowest segregation energy by 0.04 eV on average (8% of the mean size, and at most 0.11 eV), and the change in the work of separation by 0.07 eV on average (8% of the mean size, and at most 0.18 eV). Harder searches on other potentials found a form over 0.05 eV lower, in the bulk or at the interface, in none of 20 random cases, and on the faces in 4 of 20. None of those tests had a compound wire or SiO2. This sort missed its lab check, of the sign of a guest's effect on adhesion. With the guest in the lowest form that counted on either face, r²SCAN (in some cases r²SCAN+rVV10) had the right sign in 12 of 13 cases where it lowers a measured adhesion, and in 6 of 11 where it raises one (3 of 11 before we found values on oxides' faces unsound, and stopped counting them). With the guest kept on the wire's face those were 9 of 13 and 9 of 11. Most of the measurements are loose, and a bare face can be far more reactive than a real one."}], "members": [{"member": "coincidence interface of Ru(0001) with TiN(001)", "r²SCAN": 2.11, "PBEsol": 2.26, "RPBE": 2.17}, {"member": "coincidence interface of Ru(0001) with N-terminated TiN(111)", "r²SCAN": -2.04, "PBEsol": -2.24, "RPBE": -1.78}, {"member": "coincidence interface of Ru(0001) with β-Si3N4(0001)", "note": "A form on the faces that relaxed about 0.1 eV lower isn't counted, since in it the guest has sunk into the other material, or displaced one of its atoms. So its faces are metastable, and the value of a guest that disturbs them is unsure by up to about 0.7 eV. The bare Si3N4 is rough and soft. ", "r²SCAN": 0.55, "PBEsol": 0.74, "RPBE": 0.6}, {"member": "coincidence interface of Ru(0001) with N-terminated WC-type TaN(0001)", "note": "So its faces are metastable, and the value of a guest that disturbs them is unsure by up to about 0.5 eV.", "r²SCAN": -1.61, "PBEsol": -1.81, "RPBE": -1.31}, {"member": "coincidence interface of Ru(0001) with N-terminated wurtzite AlN(000-1)", "note": "In r²SCAN, PBEsol and RPBE, on the faces, the cell without the guest is magnetic, and the guest can change its moments. "}, {"member": "coincidence interface of Ru(0001) with Si-terminated 3C-SiC(111)", "note": "A form on the faces that relaxed about 0.1 eV lower isn't counted, since in it the guest has sunk into the other material, or displaced one of its atoms. In r²SCAN, PBEsol and RPBE, on the faces, the cell without the guest is magnetic, and the guest can change its moments. ", "r²SCAN": -0.1, "PBEsol": -0.29, "RPBE": -0.24}, {"member": "coincidence interface of Ru(0001) with hcp Co(0001)"}, {"member": "coincidence interface of Ru(0001) with Ti(0001)", "note": "In r²SCAN, PBEsol and RPBE, on the faces, the cell without the guest is magnetic, and the guest can change its moments. The clean Ru parts more easily within itself, so this isn't where the joint would break, and its own atoms may also gain by staying on the other face.", "r²SCAN": 0.18, "PBEsol": 0.33, "RPBE": 0.29}, {"member": "coincidence interface of Ru(0001) with Ti-terminated TiN(111)", "note": "In r²SCAN, PBEsol and RPBE, on the faces, the cell without the guest is magnetic, and the guest can change its moments. The clean Ru parts more easily within itself, so this isn't where the joint would break, and its own atoms may also gain by staying on the other face.", "r²SCAN": 0.83, "PBEsol": 0.88, "RPBE": 0.83}, {"member": "coincidence interface of Ru(0001) with bcc Ta(110)", "note": "The clean Ru parts more easily within itself, so this isn't where the joint would break, and its own atoms may also gain by staying on the other face.", "r²SCAN": -0.04, "PBEsol": 0.17, "RPBE": 0.04}, {"member": "coincidence interface of Ru(0001) with Ta-terminated WC-type TaN(0001)", "note": "In r²SCAN, on the faces, the cell without the guest is magnetic, which may be an artefact. The clean Ru parts more easily within itself, so this isn't where the joint would break, and its own atoms may also gain by staying on the other face.", "r²SCAN": 0.35, "PBEsol": 0.68, "RPBE": 0.44}]}]}